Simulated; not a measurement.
{"formula": "Co4IrGa5", "space_group": "P4/mmm", "property": "Bader charges", "method": {"name": "r²SCAN, with Bader's analysis of the density", "program": "our DFT code", "known_error": "In our tests on over 100 crystals, our DFT code's and VASP's mean charges of an element differed by 0.01 e in the median, and by about 0.3 e at most, in perchlorates, where our DFT code's match a calculation with all the electrons."}, "notes": ["Sites are numbered by element in the order of the structure's list, and are given only where an element's atoms differ by 0.05 e or more.", "A Bader charge is not an oxidation state: in a salt it's usually smaller, and in an alloy it also counts how the atoms share the space.", "Our own script averages the atoms' charges, and gives any maximum of the density on a bond between two like atoms of a non-metal or metalloid to those atoms.", "Electrons between the atoms, as in an electride, count as an atom's unless the density has a maximum there.", "The values leave out spin–orbit coupling.", "The remaining notes are on the crystal's structure and ground state.", "r²SCAN puts the magnetic metals Cr, Fe and Co too low in energy beside many of their compounds, so one that has been made can seem unstable, most of all where that element is among its competing phases.", "r²SCAN can give a metal moments that are too large, or that the real one lacks, and can choose the wrong order."], "structure": {"cell": {"a": 2.922, "c": 14.192}, "sites": [["Co", "2g", 0, 0, 0.2071], ["Co", "2g", 0, 0, 0.4023], ["Ir", "1a", 0, 0, 0], ["Ga", "1d", 0.5, 0.5, 0.5], ["Ga", "2h", 0.5, 0.5, 0.1116], ["Ga", "2h", 0.5, 0.5, 0.3051]], "relaxed_in": "r²SCAN", "starting_structure": "a calculated one from the Alexandria database"}, "values": {"mean_charges_e": {"Co": -0.31, "Ir": -0.95, "Ga": 0.44}, "charges_of_unlike_sites_e": {"Ga1": 0.32, "Ga2": 0.61, "Ga3": 0.32}, "mean_basin_volumes_Å3": {"Co": 12.0, "Ir": 17.7, "Ga": 11.1}}, "ground_state": {"method": "r²SCAN", "program": "our DFT code", "energy_above_hull_meV_per_atom": 26, "magnetic_order": "antiferromagnetic"}, "run_times": {"this_property": ["Our DFT code, r²SCAN single point with Bader charges (10 atoms, 864 k-points, spin-polarised): 67 s on 16 vCPUs (AMD EPYC)."]}}